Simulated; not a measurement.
{"formula": "LaSmNBr3", "space_group": "C2/m", "property": "Bader charges", "method": {"name": "r²SCAN+rVV10, with Bader's analysis of the density", "program": "our DFT code", "known_error": "In our tests on ten compounds of lanthanides with 4f in the core, our DFT code's charge on the lanthanide was 0.03 to 0.08 e higher than VASP's, and no other element's differed by more."}, "notes": ["A Bader charge is not an oxidation state: in a salt it's usually smaller, and in an alloy it also counts how the atoms share the space.", "Our own script averages the atoms' charges, and gives any maximum of the density on a bond between two like atoms of a non-metal or metalloid to those atoms.", "The remaining notes are on the crystal's structure and ground state.", "Sm is calculated as trivalent, with its 4f electrons held in the core, so their moment and levels are left out. Its PAW file is pslibrary's, regenerated with an added f projector that was set by agreement with VASP.", "Sm's empty 4f level may really lie below the conduction band, and narrow the gap.", "The gap in r²SCAN+rVV10 is usually too narrow, unless a real 4f level lies inside it."], "caution": "The crystal's structure or ground state is in some doubt; see the notes after the results.", "structure": {"cell": {"a": 16.784, "b": 4.053, "c": 11.175, "beta": 118.98}, "sites": [["La", "4i", 0.1333, 0, 0.2882], ["Sm", "4i", 0.4149, 0, 0.0452], ["N", "4i", 0.4288, 0, 0.8492], ["Br", "4i", 0.0576, 0, 0.7459], ["Br", "4i", 0.2266, 0, 0.1131], ["Br", "4i", 0.3429, 0, 0.4833]], "relaxed_in": "r²SCAN+rVV10", "starting_structure": "a calculated one from the Open Quantum Materials Database"}, "values": {"mean_charges_e": {"La": 1.95, "Sm": 1.91, "N": -1.74, "Br": -0.71}, "mean_basin_volumes_Å3": {"La": 21.0, "Sm": 17.9, "N": 18.2, "Br": 35.9}}, "ground_state": {"method": "r²SCAN+rVV10", "program": "our DFT code", "energy_above_hull_meV_per_atom": 29, "magnetic_order_without_4f_moments": "none"}, "notes_on_the_results": {"notes": ["The remaining notes are on the crystal's structure and ground state.", "The crystal's strongest bonds, judged by their lengths, formed layers before its relaxation, and now form a three-dimensional network."]}, "run_times": {"this_property": ["Our DFT code, r²SCAN+rVV10 single point with Bader charges (12 atoms, 120 k-points): 24 s on 16 vCPUs (Intel Xeon)."]}}